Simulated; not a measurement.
{"series": "Ions by the loss of Cl from SiCl(OMe)ₙ, in the gas", "what_changes": "the number of OMe ligands, n", "about": "These values are gathered from the members' own records, and the series may have further members that aren't given here. A pair of members is compared in the methods that have both. The methods disagree on it if two put it in opposite orders, each by more than any stated margin, and it's otherwise too close to tell if one is within that margin. Signs are counted likewise. A percentage is null where the mean size is within the margin. Agreement between methods doesn't show that they're right.", "quantities": [{"quantity": "the threshold at 0 K of dissociative attachment, with the electron on what is lost, in eV", "methods_and_checks": ["A threshold is the least energy that an electron has to bring for the parts at rest, with no barrier or resonance calculated, and a negative one means that the step gives out energy. Single points in PySCF, in a triple-zeta basis with diffuse functions (quadruple zeta for CCSD(T)), on ωB97X-D3(BJ) structures, with a shared spin–orbit shift and, unless the value is vertical, zero-point energy. A member may never have been made. Each ion has the lowest form that any start reached. Other isomers weren't searched for, and may lie lower. Thresholds of attachment aren't checked against measurements."], "members": [{"member": "e⁻ + SiCl → Si + Cl⁻", "ωB97M-V": 0.88, "PBE0-D3(BJ)": 0.9, "r²SCAN-D4": 0.88, "B2GP-PLYP-D3(BJ)": 0.82, "CCSD(T)": 0.8}, {"member": "e⁻ + SiCl(OMe) → Si(OMe) + Cl⁻", "ωB97M-V": 1.17, "PBE0-D3(BJ)": 1.08, "r²SCAN-D4": 1.06, "B2GP-PLYP-D3(BJ)": 1.08, "CCSD(T)": 1.09}, {"member": "e⁻ + SiCl(OMe)2 → Si(OMe)2 + Cl⁻", "ωB97M-V": -0.99, "PBE0-D3(BJ)": -0.63, "r²SCAN-D4": -0.53, "B2GP-PLYP-D3(BJ)": -0.78, "CCSD(T)": -0.85}, {"member": "e⁻ + SiCl(OMe)3 → Si(OMe)3 + Cl⁻", "ωB97M-V": 1.68, "PBE0-D3(BJ)": 1.53, "r²SCAN-D4": 1.46, "B2GP-PLYP-D3(BJ)": 1.6, "CCSD(T)": 1.66}], "agreement": {"margin": 0.05, "all methods": {"on_each_member's_sign": {"agree": 4, "disagree": 0}, "on_each_pair's_order": {"agree": 6, "disagree": 0}}, "PBE0-D3(BJ) against ωB97M-V": {"on_each_member's_sign": {"agree": 4, "disagree": 0}, "on_each_pair's_order": {"agree": 6, "disagree": 0}, "mean_difference": 0.035, "mean_absolute_difference_as_percent_of_the_mean_size": 13.1, "mean_absolute_difference_in_changes_between_members_as_percent_of_their_mean_size": 19.8}, "r²SCAN-D4 against ωB97M-V": {"on_each_member's_sign": {"agree": 4, "disagree": 0}, "on_each_pair's_order": {"agree": 6, "disagree": 0}, "mean_difference": 0.0325, "mean_absolute_difference_as_percent_of_the_mean_size": 16.7, "mean_absolute_difference_in_changes_between_members_as_percent_of_their_mean_size": 25.9}, "B2GP-PLYP-D3(BJ) against ωB97M-V": {"on_each_member's_sign": {"agree": 4, "disagree": 0}, "on_each_pair's_order": {"agree": 6, "disagree": 0}, "mean_difference": -0.005, "mean_absolute_difference_as_percent_of_the_mean_size": 9.3, "mean_absolute_difference_in_changes_between_members_as_percent_of_their_mean_size": 11.1}, "CCSD(T) against ωB97M-V": {"on_each_member's_sign": {"agree": 4, "disagree": 0}, "on_each_pair's_order": {"agree": 6, "disagree": 0}, "mean_difference": -0.01, "mean_absolute_difference_as_percent_of_the_mean_size": 6.8, "mean_absolute_difference_in_changes_between_members_as_percent_of_their_mean_size": 8.7}}}, {"quantity": "the threshold at 0 K of dissociative ionisation, in eV", "methods_and_checks": ["A threshold is the least energy that an electron has to bring for the parts at rest, with no barrier or resonance calculated, and a negative one means that the step gives out energy. Single points in PySCF, in a triple-zeta basis with diffuse functions (quadruple zeta for CCSD(T)), on ωB97X-D3(BJ) structures, with a shared spin–orbit shift and, unless the value is vertical, zero-point energy. A member may never have been made. Each ion has the lowest form that any start reached. Other isomers weren't searched for, and may lie lower. The check that follows covers only the members that are marked as within it. On 16 measured thresholds of dissociative ionisation (of halomethanes, three hydrides and three carbonyls), ωB97M-V is off by a mean of 0.25 eV (2.1%), which passes the limit of 3% that was set beforehand, as do its trends."], "members": [{"member": "e⁻ + SiCl → Si⁺ + Cl + 2 e⁻", "ωB97M-V": 12.36, "PBE0-D3(BJ)": 12.61, "r²SCAN-D4": 12.74, "B2GP-PLYP-D3(BJ)": 12.33, "CCSD(T)": 12.44}, {"member": "e⁻ + SiCl(OMe) → Si(OMe)⁺ + Cl + 2 e⁻", "ωB97M-V": 10.78, "PBE0-D3(BJ)": 10.95, "r²SCAN-D4": 11.0, "B2GP-PLYP-D3(BJ)": 10.74, "CCSD(T)": 10.82}, {"member": "e⁻ + SiCl(OMe)2 → Si(OMe)2⁺ + Cl + 2 e⁻", "ωB97M-V": 11.2, "PBE0-D3(BJ)": 11.31, "r²SCAN-D4": 11.31, "B2GP-PLYP-D3(BJ)": 11.15, "CCSD(T)": 11.27}, {"member": "e⁻ + SiCl(OMe)3 → Si(OMe)3⁺ + Cl + 2 e⁻", "ωB97M-V": 11.21, "PBE0-D3(BJ)": 11.22, "r²SCAN-D4": 11.25, "B2GP-PLYP-D3(BJ)": 11.09, "CCSD(T)": 11.21}], "agreement": {"margin": 0.05, "all methods": {"on_each_member's_sign": {"agree": 4, "disagree": 0}, "on_each_pair's_order": {"agree": 5, "disagree": 0, "too_close_to_tell": 1}}, "PBE0-D3(BJ) against ωB97M-V": {"on_each_member's_sign": {"agree": 4, "disagree": 0}, "on_each_pair's_order": {"agree": 5, "disagree": 0, "too_close_to_tell": 1}, "mean_difference": 0.135, "mean_absolute_difference_as_percent_of_the_mean_size": 1.2, "mean_absolute_difference_in_changes_between_members_as_percent_of_their_mean_size": 16.4}, "r²SCAN-D4 against ωB97M-V": {"on_each_member's_sign": {"agree": 4, "disagree": 0}, "on_each_pair's_order": {"agree": 5, "disagree": 0, "too_close_to_tell": 1}, "mean_difference": 0.188, "mean_absolute_difference_as_percent_of_the_mean_size": 1.6, "mean_absolute_difference_in_changes_between_members_as_percent_of_their_mean_size": 23.8}, "B2GP-PLYP-D3(BJ) against ωB97M-V": {"on_each_member's_sign": {"agree": 4, "disagree": 0}, "on_each_pair's_order": {"agree": 5, "disagree": 0, "too_close_to_tell": 1}, "mean_difference": -0.06, "mean_absolute_difference_as_percent_of_the_mean_size": 0.5, "mean_absolute_difference_in_changes_between_members_as_percent_of_their_mean_size": 5.9}, "CCSD(T) against ωB97M-V": {"on_each_member's_sign": {"agree": 4, "disagree": 0}, "on_each_pair's_order": {"agree": 5, "disagree": 0, "too_close_to_tell": 1}, "mean_difference": 0.0475, "mean_absolute_difference_as_percent_of_the_mean_size": 0.4, "mean_absolute_difference_in_changes_between_members_as_percent_of_their_mean_size": 5.7}}}, {"quantity": "the threshold at 0 K of dissociative attachment, with the electron on what remains, in eV", "methods_and_checks": ["A threshold is the least energy that an electron has to bring for the parts at rest, with no barrier or resonance calculated, and a negative one means that the step gives out energy. Single points in PySCF, in a triple-zeta basis with diffuse functions (quadruple zeta for CCSD(T)), on ωB97X-D3(BJ) structures, with a shared spin–orbit shift and, unless the value is vertical, zero-point energy. A member may never have been made. Each ion has the lowest form that any start reached. Other isomers weren't searched for, and may lie lower. Thresholds of attachment aren't checked against measurements."], "members": [{"member": "e⁻ + SiCl → Si⁻ + Cl", "ωB97M-V": 3.19, "PBE0-D3(BJ)": 2.97, "r²SCAN-D4": 2.92, "B2GP-PLYP-D3(BJ)": 3.08, "CCSD(T)": 2.92}, {"member": "e⁻ + SiCl(OMe) → Si(OMe)⁻ + Cl", "ωB97M-V": 4.39, "PBE0-D3(BJ)": 4.03, "r²SCAN-D4": 3.99, "B2GP-PLYP-D3(BJ)": 4.2, "CCSD(T)": 4.16}, {"member": "e⁻ + SiCl(OMe)3 → Si(OMe)3⁻ + Cl", "ωB97M-V": 3.73, "PBE0-D3(BJ)": 3.75, "r²SCAN-D4": 3.81, "B2GP-PLYP-D3(BJ)": 3.81, "CCSD(T)": 3.75}], "agreement": {"margin": 0.05, "all methods": {"on_each_member's_sign": {"agree": 3, "disagree": 0}, "on_each_pair's_order": {"agree": 3, "disagree": 0}}, "PBE0-D3(BJ) against ωB97M-V": {"on_each_member's_sign": {"agree": 3, "disagree": 0}, "on_each_pair's_order": {"agree": 3, "disagree": 0}, "mean_difference": -0.187, "mean_absolute_difference_as_percent_of_the_mean_size": 5.3, "mean_absolute_difference_in_changes_between_members_as_percent_of_their_mean_size": 31.7}, "r²SCAN-D4 against ωB97M-V": {"on_each_member's_sign": {"agree": 3, "disagree": 0}, "on_each_pair's_order": {"agree": 3, "disagree": 0}, "mean_difference": -0.197, "mean_absolute_difference_as_percent_of_the_mean_size": 6.6, "mean_absolute_difference_in_changes_between_members_as_percent_of_their_mean_size": 40.0}, "B2GP-PLYP-D3(BJ) against ωB97M-V": {"on_each_member's_sign": {"agree": 3, "disagree": 0}, "on_each_pair's_order": {"agree": 3, "disagree": 0}, "mean_difference": -0.0733, "mean_absolute_difference_as_percent_of_the_mean_size": 3.4, "mean_absolute_difference_in_changes_between_members_as_percent_of_their_mean_size": 22.5}, "CCSD(T) against ωB97M-V": {"on_each_member's_sign": {"agree": 3, "disagree": 0}, "on_each_pair's_order": {"agree": 3, "disagree": 0}, "mean_difference": -0.16, "mean_absolute_difference_as_percent_of_the_mean_size": 4.6, "mean_absolute_difference_in_changes_between_members_as_percent_of_their_mean_size": 24.2}}}]}